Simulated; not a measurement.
{"film": "amorphous In–Ga–Zn oxide (In:Ga:Zn = 2:3:1)", "defect": "an oxygen vacancy", "method": "Plane-wave PAW DFT in VASP 6.6.1, with the potentials In_d, Ga_d_GW, Zn, O and H, at 450 eV, in a periodic amorphous cell of about 72 metal atoms, made self-consistent at the one k-point (¼, ¼, ¼). Each run begins with a rough one in PBEsol, which in a charged cell gives a BRMIX warning, as it starts from neutral atoms. Every run is a single point at a structure that r²SCAN relaxed in our DFT code, in a cell that a learned potential had quenched. A defect's structure is a minimum from a search about one site. It needn't be the lowest there, nor its charge the stable one. The cell has one defect for about 100 O, and a uniform background cancels any charge. Its O are matched to the perfect film's by the least movement, which also names any vacant site, and a distance from the defect is from the nearest of that site and its H. r²SCAN and LAK are meta-GGAs, and HSE06 is a screened hybrid. A quadrupole coupling, as NMR sees it, is C_Q = eQV_zz/h, where V_zz is the largest principal value in size of the electric field gradient at the nucleus, with the atoms at rest and no spin. η is that tensor's asymmetry, from 0 to 1, and near 1 the sign of C_Q means little. Q is 2.85783 for ²H, −25.58 for ¹⁷O, 772 for ¹¹⁵In, 107 for ⁷¹Ga and 122 for ⁶⁷Zn, in mb (Pyykkö, Mol. Phys. 116, 1328, 2018), the last good to 8%. The cores are frozen, so their polarisation is left out. The atoms described are any H, any hydroxyl's O, the nearest metal to any H on metal and, where electrons are trapped, the nearby metal or pair of metals whose spheres gain most s electrons in r²SCAN. Beside an H, those must also match the metals that hold the electrons in our DFT code. If that leaves no O or no metal, the most changed one is added, which is that within 4 Å whose 1s level the defect moves most, up or down. In, Ga and Zn count as bonded to O within 2.65, 2.35 and 2.5 Å, and to H within 2.45, 2.2 and 2.25, and H to O within 1.3.", "film's_making": "The film is modelled by 8 cubic, periodic and stoichiometric cells of 174 atoms, with no surface and no hydrogen of their own. A learned potential cooled each from a melt, at 10 K/ps from 1,900 to 700 K, at no pressure. r²SCAN relaxed the cells to zero pressure, though a cube keeps a shear stress of about 1 GPa, and aged them: it put a vacancy (neutral, and +2) or a proton at each O, or a hydride beside each metal atom, relaxed, undid that and relaxed again, and kept any form that was over 0.04 eV lower with no O–O or metal–metal bond. A wider search can still find lower ones. A sputtered or ALD film isn't made so, and its structure may differ.", "known_errors": "Against PySCF's r²SCAN with all electrons in 11 small molecules, the gradients at In, Ga and Zn were on average 10 to 12% too small with the usual potentials, and 2 to 4% with semicore ones, which free the next s and p shells. With either they were about 4% too small at O, and 3% too large at H. In four cells of amorphous InGaZnO₄, semicore potentials raised In's by 10%, Ga's by 9% and Zn's by 4%. No value here is corrected for that. In five defects' cells with the usual potentials, a cutoff of 600 eV or four k-points moved an element's in r²SCAN by under 1% on average. No larger cell was tried, and no second code has repeated a film.", "lab_check": "Against seven measured couplings of Zn, Ga and O in crystalline oxides and hydroxides, r²SCAN's median miss was 20%, which misses our bar of 15%, LAK's 20% and HSE06's 18%. r²SCAN's were 20 to 26% too small at three Ga, 43% at the one Zn, and up to 17% too large at three O. With semicore potentials, which we tried afterwards, its median miss was 18%. We found none at In or H, or in a film.", "series": "Quadrupole couplings: oxygen vacancies in amorphous In–Ga–Zn oxide (In:Ga:Zn = 2:3:1)", "cell": {"name": "cell 5, site 104", "atoms_with_no_defect": "In24 Ga36 Zn12 O102", "side_Å": 12.95, "film's_density_g/cm³": 5.81}, "charge": "+2", "metals_about_the_vacant_site_in_the_perfect_film": "In2Ga2", "atoms_within_4_Å_of_the_defect_or_described_below,_by_their_numbers_in_this_cell,_xyz_in_Å": "the vacant site: 0.00 0.00 0.00; Ga 48: 2.31 0.31 -0.42; In 6: -1.92 1.14 -1.02; Ga 45: -0.88 -2.36 -0.48; O 146: -2.31 -0.97 -0.88; O 118: -1.38 -1.96 1.35; In 5: -0.87 1.24 2.43; O 105: -2.53 1.07 1.11; O 137: 0.73 2.34 1.88; O 172: 0.85 -2.97 -0.13; O 87: -0.81 1.03 -2.81; O 96: 2.17 1.88 -1.20; O 140: -0.69 2.96 -0.78; O 131: 2.86 0.37 1.25; O 119: -0.34 -2.17 -2.31; O 169: 0.37 -0.20 3.25; O 108: 2.77 -1.13 -1.38; In 7: 0.68 2.54 -2.45; Ga 32: 2.15 0.13 2.97; In 12: -3.34 -1.33 1.04; Zn 65: 0.42 3.74 0.65; In 1: 1.67 -2.91 -2.11", "about_this_form": ["The perfect film here is a lower form of the cell, to which the search for this defect led."], "nuclei": [{"nucleus": "¹⁷O of atom 96", "is": "the most changed O within 4 Å", "neighbours_(and_how_many_O_each_metal_has)": "Ga at 1.76 Å (3 O), In at 2.06 Å (6 O), Zn at 2.17 Å (5 O)", "from_the_defect_Å": 3.11, "in_the_perfect_film": "Ga at 1.84 Å (4 O), In at 2.06 Å (6 O), Zn at 2.07 Å (5 O)", "moved_from_there_Å": 0.05, "in_the_perfect_film_in_r²SCAN": {"C_Q_MHz": 5.72, "η": 0.35}, "C_Q_MHz": {"r²SCAN": 6.25, "LAK": 5.93, "HSE06": 6.4}, "η": {"r²SCAN": 0.62, "LAK": 0.6, "HSE06": 0.64}}, {"nucleus": "⁷¹Ga of atom 48", "is": "the most changed metal within 4 Å", "neighbours": "O at 1.76, 1.76 and 1.79 Å; nearest metal Zn at 2.90 Å", "from_the_defect_Å": 2.37, "in_the_perfect_film": "O at 1.82, 1.84, 1.87 and 1.88 Å; nearest metal Zn at 3.13 Å", "moved_from_there_Å": 0.5, "in_the_perfect_film_in_r²SCAN": {"C_Q_MHz": 4.3, "η": 0.79}, "C_Q_MHz": {"r²SCAN": 65.1, "LAK": 65.0, "HSE06": 67.4}, "η": {"r²SCAN": 0.06, "LAK": 0.06, "HSE06": 0.06}}], "other_atoms_within_4_Å": {"columns": "the atom (and its neighbours), its distance from the defect in Å, C_Q in MHz in the perfect film in r²SCAN, the same here in r²SCAN, LAK and HSE06, and η here in r²SCAN", "rows": ["In 6 (5 O, was 6 O) 2.46 -136 182 180 191 0.89", "Ga 45 (5 O) 2.57 21.8 23.0 23.1 24.1 0.10", "O 146 (In3Ga) 2.66 0.69 -1.78 -1.65 -1.90 0.44", "O 118 (InGa2) 2.75 3.72 4.03 3.68 4.24 0.54", "In 5 (4 O, was 5 O) 2.87 207 309 303 327 0.61", "O 105 (In3Ga) 2.96 -3.21 3.33 3.11 3.48 0.52", "O 137 (InZn2) 3.09 4.97 -4.95 -4.71 -5.12 0.66", "O 172 (In2Ga) 3.09 5.29 4.52 4.07 4.79 0.66", "O 87 (In2GaZn) 3.10 -2.30 -2.64 -2.58 -2.64 0.73", "O 140 (In3Zn) 3.14 -2.28 -2.80 -2.66 -2.87 0.33", "O 131 (Ga2Zn) 3.14 6.03 7.08 6.69 7.22 0.37", "O 119 (InGaZn, was In2GaZn) 3.19 4.07 3.95 3.62 4.14 0.56", "O 169 (In2Ga) 3.28 5.45 5.36 5.02 5.57 0.21", "O 108 (InGa2) 3.29 5.98 6.62 6.23 6.84 0.25", "In 7 (6 O) 3.59 -246 -195 -194 -205 0.92", "Ga 32 (4 O) 3.67 10.0 15.3 15.3 15.8 0.21", "In 12 (6 O) 3.74 282 293 291 308 0.96", "Zn 65 (4 O) 3.82 18.3 13.7 14.0 14.1 0.84", "In 1 (6 O) 3.96 189 237 236 251 0.20"]}, "run_times": ["r²SCAN ground state, with core levels and field gradients, in VASP, 2 runs (173 to 174 atoms): 563 to 653 s each on 16 vCPUs (AMD EPYC).", "LAK ground state, with core levels and field gradients, in VASP (173 atoms): 1,055 s on 16 vCPUs (AMD EPYC).", "HSE06 ground state, with core levels and field gradients, in VASP (173 atoms): 4,261 s on 16 vCPUs (Intel Xeon)."]}